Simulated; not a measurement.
{"formula": "GeSi2As3", "space_group": "C2/m", "property": "effective masses", "method": {"name": "r²SCAN+rVV10 without spin–orbit coupling or phonons, as the bare bands' conductivity masses, averaged over each edge's carriers at 300 K", "program": "The DFT code and BoltzTraP2 26.3.1", "known_error": "In our tests against HSE06 with spin–orbit coupling, r²SCAN's mean masses were 8% off for the electrons of 12 semiconductors and 13% off for the holes of nine, which were mostly too light."}, "notes": ["A carrier's mass is the harmonic mean over directions.", "The distance to the next band is the least at one k-point, among the states within 0.1 eV of the edge.", "Coordinates of k are in the reciprocal axes of the conventional cell."], "caution": "The crystal's structure or ground state is in some doubt; see the notes after the results.", "values": {"electron_mass_mₑ": 0.35, "electron_masses_by_direction_mₑ": {"at 6° from the normal to the ab plane": 0.21, "along b": 0.45, "at 6° from a": 0.6}, "electron_mass_within_layers_mₑ": 0.31, "electron_density_of_states_mass_mₑ": 0.66, "effective_density_of_conduction_states_at_300_K_per_cm3": 1.3e+19, "conduction_bottom_at": "near k = (0.02, 0.36, −0.5)", "distance_to_the_next_conduction_band_eV": 0.11, "hole_mass_mₑ": 0.63, "hole_masses_by_direction_mₑ": {"along a": 0.29, "along b": 0.83, "normal to the ab plane": 6.3}, "hole_mass_within_layers_mₑ": 0.9, "hole_density_of_states_mass_mₑ": 2.0, "effective_density_of_valence_states_at_300_K_per_cm3": 7.2e+19, "valence_top_at": "near k = (0.98, 0.05, −0.13)", "distance_to_the_next_valence_band_eV": 0.38}, "structure": {"cell": {"a": 16.197, "b": 3.702, "c": 9.669, "beta": 106.38}, "sites": [["Ge", "4i", 0.1322, 0, 0.416], ["Si", "4i", 0.2384, 0, 0.2878], ["Si", "4i", 0.4344, 0, 0.9093], ["As", "4i", 0.1492, 0, 0.0469], ["As", "4i", 0.1652, 0, 0.6791], ["As", "4i", 0.4656, 0, 0.6804]], "relaxed_in": "r²SCAN+rVV10", "starting_structure": "a calculated one from the Open Quantum Materials Database"}, "ground_state": {"method": "r²SCAN+rVV10", "program": "dft", "energy_above_hull_meV_per_atom": 7, "magnetic_order": "none"}, "notes_on_the_results": {"notes": ["The remaining notes are on the crystal's structure and ground state.", "The crystal lies 7 meV per atom above another structure of this formula, one from OQMD in space group C2/m too but with its atoms arranged differently.", "At its size, the gap in r²SCAN+rVV10 is typically 20 to 40% too narrow, by our tests, and can be under half the real one."]}, "run_times": {"this_property": ["r²SCAN+rVV10 single point with band energies, 5 runs (12 atoms, 36 k-points): from 8 s (bands at 69 k-points) to 18 s (bands at 320 k-points) on 16 vCPUs (AMD EPYC), summing to 68 s.", "r²SCAN+rVV10 single point with band energies (12 atoms, 36 k-points, bands at 2 k-points): 11 s on 4 vCPUs (AMD EPYC).", "BoltzTraP2, band interpolation and Boltzmann transport (12 atoms, 5 bands, 561 irreducible k-points): 7 s on 4 vCPUs (AMD EPYC).", "Together these used 19 vCPU-minutes."]}}